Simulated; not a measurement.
{"formula": "Mg2In2Se5", "space_group": "P-3m1", "property": "point defect", "of": {"defect": "interstitial H"}, "method": {"name": "r²SCAN+rVV10 supercell at one k-point, searched from several starting structures in PBEsol, corrected for its size, and set against HSE06's band edges", "program": "VASP 6.6.1, with our DFT code for the band edges and the permittivity, and pydefect 0.10.1 for the correction", "known_error": "Hydrogen's levels were 0.07 eV from measured ones on average in eight semiconductors; formation energies were 0.5 eV off for Schottky and Frenkel pairs, nearly all in halides, and a like calculation of neutral oxygen vacancies was 0.8 eV off."}, "notes": ["Charges from +1 to −1 were calculated, in a supercell of 63 atoms whose images lie 10.6 Å apart. There, at one mean-value k-point, away from Γ, VASP relaxed eleven defect structures with PBEsol, and then, with r²SCAN+rVV10, the best at each charge that the defect held. A relaxation stops, often at its first step in the second functional, once it is predicted to gain under 4 meV more in the first or 8 meV in the second, and that gain is counted. One that runs out of steps may have up to 50 meV left. The size correction (after Kumagai and Oba) uses a static permittivity of 9.0 to 13.5 by axis.", "H₂ is taken as no richer than at 1000 K and 1 bar, and all else is at 0 K.", "Only its likeliest places were calculated, so a lower one may have been missed. Only the nearest neighbours are listed, so longer bonds may be left out."], "caution": "The crystal's structure or ground state is in some doubt; see the notes after the results.", "structure": {"cell": {"a": 4.021, "c": 16.431}, "sites": [["Mg", "2d", "1/3", "2/3", 0.0957], ["In", "2d", "1/3", "2/3", 0.6714], ["Se", "1a", 0, 0, 0], ["Se", "2d", "1/3", "2/3", 0.404], ["Se", "2d", "1/3", "2/3", 0.8233]], "relaxed_in": "r²SCAN+rVV10", "starting_structure": "a calculated one, made by putting other elements into a structure from the Materials Project or the Crystallography Open Database and relaxing it with the learned potential PET-OMat"}, "values": {"host_band_gap_eV": 1.45, "stable_charges": [1, -1], "transition_levels": [{"charges": "+1/-1", "above_valence_band_eV": 1.26, "below_conduction_band_eV": 0.19}], "formation_energy_with_fermi_level_at_valence_band_top_eV": {"+1": 0.31, "-1": 2.83}, "formation_energy_with_fermi_level_in_mid_gap_eV": 1.03, "growth_for_these_energies": {"favours_the_defect": "most", "chemical_potentials_from_elements_at_0_K_eV": {"H": -0.71}, "in_equilibrium_with": ["H₂ gas at 1000 K and 1 bar"]}}, "ground_state": {"method": "r²SCAN+rVV10", "program": "our DFT code", "energy_above_hull_meV_per_atom": 11, "magnetic_order": "none"}, "notes_on_the_results": {"notes": ["Aligned by the mean electrostatic potential, HSE06's valence-band top lies 0.27 eV below r²SCAN+rVV10's, and its conduction-band bottom 0.13 eV above r²SCAN+rVV10's, whose gap is 1.05 eV with the supercell's settings. Unless it is said below, a deep level stays put while those edges move, so its depth changes by that edge's shift.", "The level (+1/−1) takes more than one electron at once (negative U), and there the charge 0 lies 0.17 eV higher by a hydrogen-like estimate.", "At a charge of +1, it has 1 Se at 1.53 Å. At a charge of −1, it has 3 In at 2.03 to 2.13 Å.", "The remaining notes are on the crystal's structure and ground state.", "At its size, the gap in r²SCAN+rVV10 is typically 20 to 40% too narrow, by our tests, and can be under half the real one."]}, "run_times": {"this_property": ["Our DFT code, r²SCAN single point, 2 runs (9 atoms): 5 s (72 k-points) and 7 s (225 k-points) on 4 vCPUs.", "Our DFT code, r²SCAN single point with band energies, 2 runs (9 atoms, 72 k-points): 6 s (bands at 4 k-points) and 10 s (bands at 59 k-points) on 4 vCPUs.", "Our DFT code, HSE06 single point (9 atoms, 98 k-points): 62 s on 16 vCPUs (Intel Xeon).", "Our DFT code, r²SCAN single point with band energies (9 atoms, 98 k-points, bands at 4 k-points): 7 s on 4 vCPUs (Intel Xeon 6975P-C).", "Our DFT code, r²SCAN DFPT Γ-point phonons, permittivity and Born charges with their ground state (9 atoms, 144 k-points, 288-point k-mesh for the density and further k-points of its own for the field's response): 3.3 min on 4 vCPUs (AMD EPYC 9R45).", "pydefect, finite-size charge corrections, 18 runs: 2 to 4 s each on 4 vCPUs (Intel Xeon), summing to 45 s.", "Its runs, timed or not, include those on the perfect crystal, and any on an element, but not those behind its hull of competing phases."]}}